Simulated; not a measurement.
{"formula": "Zr3PbO", "space_group": "Cmcm", "property": "optical response and colour of a metal", "method": {"name": "r²SCAN", "program": "dft", "known_error": "In our tests on 21 metals, its reflectance near 633 nm missed the measured one by 4 percentage points in the median, but by 19 to 28 in copper, TiN and AuAl₂, and in an earlier test by 38 in VN."}, "notes": ["The spectrum is that of independent particles, without local fields or spin–orbit coupling. The free electrons' damping isn't calculated, but taken as 0.1 eV. The transitions between bands are smeared by 0.1 eV, and their lifetimes, which would smooth peaks and dips, are left out.", "A reflectance is a flat surface's at normal incidence, and the colour is that of its mirror reflection in daylight. They and ε are means over polarisations. The film is free-standing and has that mean ε, and the sunlight is AM1.5G. The sphere is far smaller than the wavelength, and a value for a range is a mean over photon energy.", "The lowest plasmon is taken as the first energy at which ε₁ rises through zero with an ε₂ under 2, or under 5 if that zero is sharp. The strongest peak of energy loss can lie far higher. Over 8 eV ε₁ often grazes zero, so the plasmon can be many eV wide, and another zero could have counted. Its energy hasn't been tested against measurement."], "structure": {"cell": {"a": 3.583, "b": 11.523, "c": 9.04}, "sites": [["Zr", "4c", 0, 0.0422, 0.25], ["Zr", "8f", 0, 0.3748, 0.0385], ["Pb", "4c", 0, 0.7514, 0.25], ["O", "4a", 0, 0, 0]], "relaxed_in": "r²SCAN", "starting_structure": "a calculated one from the Open Quantum Materials Database"}, "values": {"unscreened_plasma_energy_of_free_electrons_eV": 3.07, "least_unscreened_plasma_energy_over_polarisations_eV": 2.33, "polarisation_of_plasmon_and_onset": "along c", "lowest_plasmon_eV": 16.37, "interband_onset_eV": null, "reflectance_percent": {"450 nm": 46, "550 nm": 51, "633 nm": 51, "650 nm": 51}, "permittivity_at_633_nm": {"ε1": 1.6, "ε2": 19}, "interband_ε2": {"0.5 eV": 59, "0.75 eV": 41, "1 eV": 31, "1.25 eV": 28, "1.5 eV": 23, "2 eV": 19, "3 eV": 14, "5 eV": 8.3}, "colour_CIELAB": {"L*": 76, "a*": -1, "b*": 4, "C*": 4}, "sunlight_absorbed_by_an_opaque_piece_percent": 45, "daylight_through_a_10_nm_film_percent": 26, "width_of_hyperbolic_range_eV": 0.0, "absorption_of_a_small_sphere_in_water_um2_per_um3": {"400 to 700 nm": 16, "700 to 1350 nm": 5.8}, "mean_interband_ε2_from_800_to_2500_nm": 34}, "ground_state": {"method": "r²SCAN", "program": "dft", "energy_above_hull_meV_per_atom": 120, "magnetic_order": "none"}, "notes_on_the_results": {"notes": ["The free electrons' plasma energy is 3.07 eV (3.3 along a, 2.3 along b and 3.5 along c). The plasmon is given for light polarised along c, where the crystal conducts best. That polarisation's ε₁ first rises through zero at 1.02 eV, but with an ε₂ of 28 that is too damped to count as a plasmon. The lowest zero that is sharp, or has little loss, is the plasmon at 16.37 eV.", "For light polarised along c, the ε₂ of the transitions between bands is already over 1 at 0.3 eV, the lowest energy that is looked at, so no onset is given. A clear window, in which it stays under 1 just above the plasmon, is looked for only where the plasmon lies under 5 eV.", "At 633 nm, by axis, ε is 0.84 + 18i along a, 0.96 + 26i along b and 3.1 + 14i along c. Depending on the polarisation, it reflects 51% along a, 57% along b and 44% along c, a contrast of 13 points.", "The absorption of a small sphere of it in water has no strong, clear peak between 0.5 and 5 eV, but rises to 51 μm² per μm³ by 5 eV. The sphere's plasmon needs ε₁ near −3.5 and a small ε₂.", "From 0.62 eV to 1.83 eV, ε₁ is negative for one polarisation and positive for another, and that is the widest of several such stretches. But to count as hyperbolic it has to be larger in size than ε₂ in both, and no such range is 0.05 eV wide. Within that stretch it comes nearest at 1.68 eV, where ε is −2.8 + 19i along a, 3.2 + 23i along b and 1.3 + 18i along c."]}, "run_times": {"this_property": ["r²SCAN single point with independent-particle optics (10 atoms, 324 k-points, 85 empty bands): 32 min on 4 vCPUs (AMD EPYC)."]}}